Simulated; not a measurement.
{"formula": "CuTaS3", "space_group": "P2_1/m", "property": "one free layer's structure and bands, and the energy to peel it off the crystal", "method": {"name": "r²SCAN+rVV10, with HSE06 for the gap that is marked so", "program": "dft", "known_error": "In our tests its exfoliation energies lay within the wide scatter of measurements for three crystals and 35% under the one measurement for a fourth, the gaps of 11 monolayers were on average a fifth narrower than tunnelling spectra give on a substrate (which itself narrows them), and the ionisation energies of three dichalcogenides were within 0.15 eV of the usual values on a substrate, so that with the narrow gaps their affinities came out 0.4 to 0.6 eV too large, while wide-gap BN's ionisation energy was 1.5 eV too small. Those tests were all without HSE06."}, "notes": ["X lies along the layer's a, and Y along its b.", "The layer's other figures leave out spin–orbit coupling.", "The shortest contact between the crystal's layers is S–S.", "The layer was relaxed with about 14 Å of vacuum between its images, keeping its symmetry, and wasn't tested for distortions or unstable vibrations. Its cell is converged to about 0.3% by its stress, with any steps made between relaxations in fixed cells.", "The space group and the ground state are the bulk crystal's, as are the sizes of the errors in the later notes, though their warnings about the method hold for the layer too.", "The remaining notes are on the crystal's structure and ground state.", "r²SCAN+rVV10 puts Cu's and Ag's filled d levels too high, so such a compound's gap is typically 0.6 to 1.1 eV too narrow, and can close."], "caution": "Some of these results are doubtful; see the notes after them.", "values": {"exfoliation_energy_meV_per_Å2": 18.4, "exfoliation_energy_meV_per_atom": 38, "exfoliation_energy_from_a_better_stacking_meV_per_Å2": 20.1, "layer_band_gap_eV": 0.38, "layer_gap_is_direct": null, "layer_least_direct_gap_eV": 0.46, "layer_least_direct_gap_at": "Y", "layer_band_gap_hse06_eV": 0.94, "layer_band_gap_with_spin_orbit_eV": 0.38, "layer_ionisation_energy_eV": 6.01, "layer_electron_affinity_eV": 5.64, "layer_magnetic_order": "none", "layer_thickness_between_outermost_nuclei_Å": 7.36, "layer_strain_when_freed_percent": {"least": -0.1, "greatest": 0.2}, "layer_spacing_in_the_crystal_Å": 9.75, "shortest_contact_between_layers_Å": 3.54}, "structure": {"free_layer": {"layer_group_in_its_standard_setting": "p2_1/m11", "cell": {"a": 3.459, "b": 5.965, "gamma": 90.0}, "columns": ["element", "x", "y", "height_Å"], "atoms": [["Cu", 0.75, 0.0697, -2.438], ["Cu", 0.25, 0.9303, 2.438], ["Ta", 0.25, 0.4379, -1.894], ["Ta", 0.75, 0.5621, 1.894], ["S", 0.25, 0.206, -3.68], ["S", 0.75, 0.6973, -2.618], ["S", 0.75, 0.2634, -0.463], ["S", 0.25, 0.7366, 0.463], ["S", 0.25, 0.3027, 2.618], ["S", 0.75, 0.794, 3.68]], "relaxed_in": "r²SCAN+rVV10"}, "bulk_crystal": {"cell": {"a": 5.95, "b": 3.463, "c": 9.872, "beta": 81.16}, "sites": [["Cu", "2e", 0.1353, 0.25, 0.249], ["Ta", "2e", 0.5117, 0.25, 0.6928], ["S", "2e", 0.2744, 0.25, 0.4531], ["S", "2e", 0.7664, 0.25, 0.232], ["S", "2e", 0.6952, 0.25, 0.8771]], "relaxed_in": "r²SCAN+rVV10", "starting_structure": "a calculated one from the Alexandria database"}}, "ground_state": {"method": "r²SCAN+rVV10", "program": "dft", "energy_above_hull_meV_per_atom": 59, "magnetic_order": "none"}, "notes_on_the_results": {"notes": ["By an estimate from runs of rigid layers, the crystal would gain 1.7 meV/Å² by sliding its layers to another stacking.", "The layer's gap comes out indirect, with its valence top at a point 0.3 of the way from Γ to X and its conduction bottom at Y, but by under 0.1 eV, too little for the method to settle.", "In HSE06, by the DFT code, at the same positions and without spin–orbit coupling, the layer's gap is 0.94 eV, indirect by 0.13 eV. The crystal's gap in HSE06 is 0.84 eV.", "In the DFT code's r²SCAN+rVV10, the layer's gap is 0.38 eV with spin–orbit coupling and 0.38 eV without.", "The remaining notes are on the crystal's structure and ground state.", "The crystal's relaxation moved far from the starting structure.", "The crystal lies 59 meV per atom above another structure of this formula, a measured one (COD 1539850) in space group Pnma."]}, "run_times": {"this_property": ["r²SCAN+rVV10 single point, 8 runs (10 atoms, 216 k-points): 6 to 11 s each on 16 vCPUs (AMD EPYC), summing to 68 s.", "r²SCAN+rVV10 single point, 3 runs (10 atoms): from 10 s (54 k-points, cell with vacuum) to 13 s (30 k-points) on 4 vCPUs (AMD EPYC), summing to 35 s.", "r²SCAN+rVV10 relaxation in a fixed cell, 4 runs (10 atoms, 54 k-points, cell with vacuum): from 10 s (5 steps) to 11 s (6 steps) on 16 vCPUs (AMD EPYC), summing to 42 s.", "r²SCAN+rVV10 single point with band energies, 6 runs (10 atoms, 54 k-points, cell with vacuum): from 9 s (bands at 51 k-points) to 12 s (bands at 49 k-points) on 16 vCPUs (AMD EPYC), summing to 62 s.", "HSE06 single point with band energies (10 atoms, 42 k-points, bands at 4 k-points): 27 s on 32 vCPUs (AMD EPYC).", "HSE06 single point with band energies (10 atoms, 80 k-points, bands at 5 k-points): 20 s on 16 vCPUs (AMD EPYC).", "HSE06 single point (10 atoms, 42 k-points): 24 s on 32 vCPUs (AMD EPYC).", "HSE06 single point (10 atoms, 80 k-points): 15 s on 16 vCPUs (AMD EPYC).", "r²SCAN+rVV10+SOC single point with band energies (10 atoms, 30 k-points, bands at 14 k-points): 16 s on 16 vCPUs (AMD EPYC).", "Together these used 89 vCPU-minutes."]}}